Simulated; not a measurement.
{"formula": "Rb2CrO3", "space_group": "C2/c", "property": "magnetic ground state among collinear orders", "method": {"name": "r²SCAN+U (U = 1 eV on Cr)", "program": "dft", "known_error": "On oxides and halides with a U in our tests, it told rightly whether a magnet has a net moment or is an antiferromagnet in 158 of 184, missed measured ordered moments by 0.3 μB on average, and gave an order to 10 of 11 that really have none. Its competing phases and elements may have used any of our builds. Put on one zero, their energies agreed within 0.13 meV per atom in nine of ten, but about one magnetic run in fifty ended in another state."}, "notes": ["The moments are spins alone, and a site's is that within a sphere whose radius is about 0.4 of its atom's shortest bond.", "In our tests on oxides, the gap in r²SCAN with a U missed measured ones by 0.5 eV on average, and was about as often too wide as too narrow."], "caution": "Some of these results are doubtful; see the notes after them.", "structure": {"cell": {"a": 10.313, "b": 7.317, "c": 5.432, "beta": 95.58}, "sites": [["Rb", "8f", 0.1617, 0.1451, 0.2248], ["Cr", "4e", 0, 0.5734, 0.25], ["O", "4e", 0, 0.8121, 0.25], ["O", "8f", 0.1156, 0.4648, 0.4748]], "relaxed_in": "r²SCAN+U (U = 1 eV on Cr)", "starting_structure": "a calculated one from the Alexandria database"}, "values": {"magnetic_order": "ferromagnetic", "kind_of_order_is_decided_in_this_method": false, "net_moment_μB_per_formula_unit": 2.0, "magnetisation_T": 0.23, "site_moments_μB": {"Cr": 1.59}, "list_of_orders": [{"order": "parallel spins", "energy_meV_per_magnetic_atom": 0}, {"order": "spins opposed in none of the Cr–Cr pairs at 2.92 Å, all at 6.16 Å and all at 6.32 Å", "energy_meV_per_magnetic_atom": 0.1}, {"order": "spins opposed in none of the Cr–Cr pairs at 2.92 Å, half at 6.16 Å and half at 6.32 Å", "energy_meV_per_magnetic_atom": 0.5}, {"order": "spins opposed in 1/4 of the Cr–Cr pairs at 2.92 Å, 3/4 at 6.16 Å and all at 6.32 Å", "energy_meV_per_magnetic_atom": 8.2}, {"order": "spins opposed in all of the Cr–Cr pairs at 2.92 Å, half at 6.16 Å and half at 6.32 Å", "energy_meV_per_magnetic_atom": 32}]}, "ground_state": {"method": "r²SCAN+U", "program": "dft", "energy_above_hull_meV_per_atom": 12}, "notes_on_the_results": {"notes": ["By their coarse meshes of k-points, the list's energies can be several meV off.", "The magnetic order is undecided, since the lowest states are too close to rank with confidence. One of them has opposed spins and no net moment, and the values are for another.", "This is the lowest state found from 12 collinear starts. The list's distances and energies, per Cr, are from rougher runs with fewer k-points, on the structure relaxed from parallel spins. With the full k-points, and relaxed only where that promised a gain, the best other state lies 0.1 meV per Cr higher. The list leaves out further states, from +16.2 up.", "The electrons with a U may settle in several states, and this is the lowest that a search found in this cell."]}}